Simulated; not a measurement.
{"formula": "MoRuP", "space_group": "Pnma", "property": "plasma frequency and Fermi velocity", "method": {"name": "r²SCAN", "program": "The DFT code and BoltzTraP2 26.3.1", "known_error": "In our tests on 28 metals, its plasma frequencies missed the measured ones by 13% in the median and were mostly too high, most of all in the magnets Fe and FeSn, at 1.7 and 2.6 times the measured."}, "notes": ["BoltzTraP2 interpolated the bands from 2450 irreducible k-points. The sums over the Fermi surface are at 300 K, without spin–orbit coupling. The plasma frequency is Drude's, unscreened. All electrons are taken to have one mean free path λ, which isn't calculated. Correlations that make electrons heavier are left out.", "These are the figures of the magnetic order that is given, and can change much with that order.", "The remaining notes are on the crystal's structure and ground state.", "The measured crystal that matches it was made under high pressure, and may be only metastable at normal pressure.", "r²SCAN can give a metal moments that are too large, or that the real one lacks, and can choose the wrong order."], "caution": "The crystal's structure or ground state is in some doubt; see the notes after the results.", "values": {"plasma_frequency_eV": 2.16, "rms_fermi_velocity_1e5_m_per_s": 2.48, "resistivity_times_mean_free_path_1e-16_ohm_m2": 29.0, "lowest_plasma_frequency_eV": 1.93, "highest_plasma_frequency_eV": 2.38, "resistivity_times_mean_free_path_along_best_axis_1e-16_ohm_m2": 21.4, "resistivity_times_mean_free_path_along_worst_axis_1e-16_ohm_m2": 42.7}, "structure": {"cell": {"a": 6.106, "b": 3.817, "c": 6.945}, "sites": [["Mo", "4c", 0.0265, 0.25, 0.1676], ["Ru", "4c", 0.1419, 0.25, 0.5673], ["P", "4c", 0.2606, 0.25, 0.8816]], "relaxed_in": "r²SCAN", "starting_structure": "a measured one from the Crystallography Open Database"}, "ground_state": {"method": "r²SCAN", "program": "dft", "energy_above_hull_meV_per_atom": 0, "magnetic_order": "antiferromagnetic"}, "notes_on_the_results": {"notes": ["The plasma frequency is 2.38 eV along b, 2.14 along a and 1.93 along c, with a root mean square of 2.16.", "The resistivity times λ is 21.4 × 10⁻¹⁶ Ω m² along b, 29.9 along a and 42.7 along c, with a harmonic mean of 29.0.", "The remaining notes are on the crystal's structure and ground state.", "Learned potentials relaxed some other structures of this formula and put them higher, and DFT didn't calculate them, so one may still be lower."]}, "run_times": {"this_property": ["r²SCAN single point with band energies, 11 runs (12 atoms, 540 k-points, spin-polarised): from 50 s to 2.0 min (both of those: bands at 612 k-points) on 16 vCPUs (AMD EPYC), summing to 14 min.", "BoltzTraP2, band interpolation and Boltzmann transport, 4 runs (12 atoms, 10 bands): from 4 s (130 irreducible k-points) to 27 s (2,450 irreducible k-points) on 4 vCPUs (AMD EPYC), summing to 41 s.", "Together these used 3.9 vCPU-hours."]}}